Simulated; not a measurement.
{"material": "amorphous SiO₂/largely crystalline HfO₂ with an oxide layer of 50% La and 50% Y", "family": "dipole layers between amorphous silica and largely crystalline hafnia", "design": {"dopant": "Y", "codopant": "La", "share": 50}, "added_cations_1e14_per_cm2": {"La": 3.63, "Y": 3.63}, "method": "Learned potentials made this structure. NEP89 quenched the two films, and PET-MAD relaxed them, and then, with every mass set to 25 u, melted the middle of the stack at 5000 K, held it at 3200 K for 4.5 ps, cooled it to 1400 K in 9 ps and then to 100 K, and relaxed it. r²SCAN at 500 eV (PAW, Γ point, dipole correction) then relaxed it for up to 12 steps, towards 0.12 eV/Å. Atoms tagged 0 stayed where the potentials put them, and those tagged 2 moved as one body. The undoped stacks' and crystalline oxides' values were calculated beforehand in the DFT code, with the same PAW files. A threshold shift is the vacuum step of a blank, which is the same stack with a layer of HfO₂, less this stack's.", "check_against_measurements": "This method missed its check: for six elements, differences between mean shifts were 0.32 V off, where 0.25 was allowed and predicting no change gives 0.44. That supports a large change's direction, and not its size. The other quantities are unchecked. Measured with Y alone, in other stacks: −0.14 V for 0.1 nm of its oxide, and −0.22 V for 0.7 nm (Zheng et al., IEEE Transactions on Electron Devices, 2022).", "limits": "There is no silicon channel, gate metal or fixed charge, and the layer was put at the interface by hand. The potentials have no explicit long-range electrostatics. PET-MAD's energies favour large dipoles more than r²SCAN's do, so it probably exaggerates differences between layers. The slab's free faces can set its gap. The melt's height is fixed by an assumed volume for each oxide, which the added thickness mostly repeats.", "note": "This is one small glass. Its step scatters from glass to glass by 0.6 to 1.2 V, depending on the layer, so only the mean of many is a prediction. A state's shares are as the DFT code divides it among the atoms, and another division would give other shares.", "zero_of_the_shifts": "The blank only adds HfO₂ to HfO₂, which should shift nothing, yet its vacuum step lies 0.26 ± 0.05 V from that of the stack with no layer, for an unknown cause. So the zero of these shifts is unsure by about that much, and those from the blank were mostly more negative than the measured ones.", "threshold_shift_of_all_cells_V": {"mean": -0.47, "standard_error": 0.073, "cells": 127, "mean_from_the_stack_with_no_layer": -0.209}, "r2SCAN": {"vacuum_step_hafnia_less_silica_eV": -0.917, "slab_gap_eV": 3.972, "highest_filled_state_shares": {"O": 0.94, "Si": 0.0, "Hf": 0.05, "La": 0.0, "Y": 0.0}, "lowest_empty_state_shares": {"O": 0.41, "Si": 0.0, "Hf": 0.59, "La": 0.01, "Y": 0.0}, "threshold_shift_V": -0.758, "largest_force_left_eV_per_angstrom": 0.352, "dopants": {"La": {"effective_coordination_number": 6.2, "oxygen_bond_angstrom": 2.481, "share_of_its_oxygens_on_Si": 0.42, "share_of_its_oxygens_on_Hf": 0.62}, "Y": {"effective_coordination_number": 5.01, "oxygen_bond_angstrom": 2.216, "share_of_its_oxygens_on_Si": 0.53, "share_of_its_oxygens_on_Hf": 0.47}}, "Si_O_Si_bridges": 42, "oxygens_on_one_Si": 12, "O_O_bonds": 0}, "structure_from_the_learned_potentials": {"cell_angstrom": [10.5, 10.5, 29.0], "elements": "O O O Si O O O Si Si Si O O O O Si O O O O O O O O O O Si Si O O O Si Si O Si O O Si O O O Si Si Si O Si O O Si O O O O O O O O Si O Si O O Si Si O Si O Si Si O Si O O O Hf O O Hf O O Hf O O O Hf O O Hf Hf Hf O O Hf Hf O O O Hf Hf O O O O O O O Hf O Hf Hf Hf O O O O O O O Hf O O Hf O O Hf O Hf O O O Hf Hf O Hf O O O O O O O O Hf Hf O La O O La Y Y La O O La O O O Y O O Y O O O", "tags": "10011101101011011000001010011010111000100000101001110010001011000011011122122111111212222111221121222212211112121222111122112111111121211222212111111111111111111111", "positions_angstrom": [[6.864, 9.44, 12.429], [8.244, 7.063, 5.056], [1.873, 1.411, 6.875], [3.068, 5.668, 14.005], [4.654, 6.018, 14.272], [2.54, 6.242, 9.993], [1.326, 9.439, 7.144], [6.732, 5.544, 10.902], [9.782, 2.768, 9.464], [7.905, 9.722, 8.351], [10.324, 4.289, 15.402], [9.821, 8.393, 6.334], [6.952, 3.97, 11.526], [2.783, 0.906, 11.552], [4.308, 3.884, 6.264], [9.79, 1.273, 12.74], [5.921, 2.882, 9.503], [9.495, 9.501, 8.681], [7.973, 9.884, 5.14], [5.726, 4.216, 5.541], [7.394, 2.097, 5.408], [3.8, 10.243, 7.369], [8.208, 2.763, 14.706], [7.485, 3.846, 7.457], [7.286, 5.621, 9.358], [7.238, 3.66, 5.845], [0.405, 1.994, 6.624], [0.333, 2.65, 10.683], [6.577, 1.251, 11.542], [1.698, 5.361, 7.611], [2.908, 1.732, 12.923], [2.68, 9.256, 7.992], [5.114, 5.874, 10.919], [3.112, 9.893, 11.029], [8.384, 2.144, 10.016], [7.784, 0.582, 7.47], [1.443, 4.853, 6.08], [3.001, 4.612, 5.57], [4.262, 2.549, 13.095], [8.394, 4.509, 5.066], [8.338, 4.94, 8.315], [3.43, 1.327, 7.265], [1.965, 6.646, 8.55], [0.536, 7.417, 8.607], [6.281, 10.128, 11.097], [4.382, 4.26, 7.868], [9.512, 4.337, 9.24], [0.031, 8.687, 7.737], [7.431, 8.528, 7.313], [2.45, 9.661, 9.559], [2.579, 8.898, 12.158], [4.737, 9.838, 10.841], [0.649, 3.451, 5.988], [0.347, 5.81, 5.277], [7.074, 9.808, 9.722], [4.195, 2.248, 6.177], [9.213, 5.822, 5.592], [9.158, 5.789, 7.219], [6.974, 2.583, 10.65], [9.852, 1.128, 5.744], [2.743, 0.798, 14.311], [0.06, 2.593, 12.296], [8.248, 0.815, 5.917], [3.086, 7.684, 7.931], [8.273, 8.459, 5.897], [10.147, 2.132, 8.02], [3.546, 5.419, 10.947], [4.411, 3.291, 9.159], [3.798, 1.894, 8.737], [9.081, 4.107, 14.358], [2.869, 5.485, 12.411], [7.482, 6.545, 11.86], [9.412, 0.91, 21.668], [5.488, 9.746, 22.369], [4.951, 7.93, 17.914], [4.214, 2.604, 23.567], [5.687, 6.067, 22.056], [5.341, 9.598, 20.211], [0.356, 10.196, 19.568], [2.475, 4.015, 19.933], [7.484, 7.37, 18.054], [9.868, 7.802, 21.262], [3.946, 2.535, 19.439], [3.108, 7.629, 23.313], [2.357, 0.569, 17.925], [1.32, 4.28, 21.874], [5.581, 2.534, 22.026], [8.042, 0.867, 23.205], [0.65, 6.276, 21.856], [2.346, 6.917, 14.757], [5.291, 0.348, 17.999], [3.9, 0.399, 19.486], [2.868, 4.283, 23.176], [3.669, 9.584, 23.762], [9.207, 3.709, 21.406], [7.677, 6.541, 21.032], [0.249, 2.478, 22.133], [0.473, 1.609, 18.691], [6.287, 8.015, 22.858], [7.136, 5.854, 23.554], [4.074, 4.187, 21.531], [6.602, 4.252, 21.65], [1.346, 3.51, 18.072], [9.002, 9.388, 23.167], [1.413, 8.224, 22.404], [7.493, 6.063, 16.508], [7.916, 10.04, 17.264], [1.519, 9.111, 18.079], [8.357, 4.145, 19.601], [8.263, 7.488, 22.728], [8.751, 9.38, 14.441], [9.41, 2.537, 23.686], [8.566, 4.766, 17.602], [1.737, 2.613, 23.739], [1.838, 6.038, 23.618], [1.392, 0.621, 22.198], [1.372, 2.336, 20.354], [6.505, 9.192, 18.58], [2.082, 6.109, 20.312], [2.8, 4.358, 14.892], [10.499, 9.717, 21.605], [4.141, 7.657, 21.655], [10.236, 1.401, 16.807], [4.902, 3.76, 18.005], [6.425, 10.424, 23.944], [4.377, 7.254, 16.068], [5.696, 5.098, 16.627], [9.191, 2.445, 19.062], [4.33, 2.692, 16.434], [3.756, 7.112, 19.488], [9.348, 8.98, 16.291], [9.904, 5.602, 19.652], [8.174, 4.18, 23.052], [6.347, 7.552, 15.529], [6.705, 0.806, 21.64], [3.504, 5.086, 18.489], [6.346, 1.126, 15.097], [6.935, 2.619, 23.535], [9.566, 5.913, 23.064], [4.091, 0.808, 21.691], [4.293, 5.895, 23.575], [8.82, 7.415, 19.543], [2.967, 1.003, 23.337], [7.966, 9.152, 19.944], [7.951, 1.895, 17.007], [9.195, 7.065, 15.844], [5.34, 6.132, 20.042], [5.562, 3.722, 14.462], [4.53, 0.55, 15.922], [7.499, 7.64, 13.65], [0.506, 5.735, 17.286], [6.67, 3.282, 18.789], [3.584, 3.891, 10.397], [1.555, 2.632, 15.695], [2.458, 7.364, 17.574], [0.813, 9.36, 16.094], [7.881, 5.253, 14.513], [2.068, 9.047, 14.219], [3.904, 9.012, 15.393], [2.882, 9.098, 19.585], [7.896, 0.695, 13.55], [9.74, 3.913, 12.862], [10.264, 8.0, 18.127], [1.536, 2.653, 13.033]]}, "structure_after_r2SCAN": {"cell_angstrom": [10.5, 10.5, 29.0], "elements": "O O O Si O O O Si Si Si O O O O Si O O O O O O O O O O Si Si O O O Si Si O Si O O Si O O O Si Si Si O Si O O Si O O O O O O O O Si O Si O O Si Si O Si O Si Si O Si O O O Hf O O Hf O O Hf O O O Hf O O Hf Hf Hf O O Hf Hf O O O Hf Hf O O O O O O O Hf O Hf Hf Hf O O O O O O O Hf O O Hf O O Hf O Hf O O O Hf Hf O Hf O O O O O O O O Hf Hf O La O O La Y Y La O O La O O O Y O O Y O O O", "tags": "10011101101011011000001010011010111000100000101001110010001011000011011122122111111212222111221121222212211112121222111122112111111121211222212111111111111111111111", "positions_angstrom": [[7.189, 9.437, 12.36], [8.244, 7.063, 5.056], [1.873, 1.411, 6.875], [3.043, 5.726, 14.038], [4.628, 5.88, 14.443], [2.546, 6.226, 9.994], [1.326, 9.439, 7.144], [6.75, 5.565, 10.873], [9.816, 2.775, 9.463], [7.905, 9.722, 8.351], [10.268, 4.1, 15.498], [9.821, 8.393, 6.334], [6.998, 3.987, 11.506], [3.134, 0.969, 11.419], [4.308, 3.884, 6.264], [10.186, 1.33, 12.803], [5.944, 2.878, 9.498], [9.495, 9.501, 8.681], [7.973, 9.884, 5.14], [5.726, 4.216, 5.541], [7.394, 2.097, 5.408], [3.8, 10.243, 7.369], [8.315, 2.831, 14.333], [7.485, 3.846, 7.457], [7.276, 5.631, 9.325], [7.238, 3.66, 5.845], [0.405, 1.994, 6.624], [0.463, 2.638, 10.586], [6.607, 1.23, 11.524], [1.698, 5.361, 7.611], [3.245, 1.821, 12.771], [2.68, 9.256, 7.992], [5.134, 5.863, 10.895], [3.247, 9.901, 10.987], [8.439, 2.15, 10.078], [7.784, 0.582, 7.47], [1.443, 4.853, 6.08], [3.001, 4.612, 5.57], [4.531, 2.717, 12.983], [8.394, 4.509, 5.066], [8.338, 4.94, 8.315], [3.43, 1.327, 7.265], [1.965, 6.646, 8.55], [0.536, 7.417, 8.607], [6.394, 10.089, 11.129], [4.382, 4.26, 7.868], [9.505, 4.338, 9.25], [0.031, 8.687, 7.737], [7.431, 8.528, 7.313], [2.534, 9.697, 9.543], [2.566, 8.966, 12.062], [4.869, 9.656, 10.948], [0.649, 3.451, 5.988], [0.347, 5.81, 5.277], [7.082, 9.816, 9.7], [4.195, 2.248, 6.177], [9.213, 5.822, 5.592], [9.158, 5.789, 7.219], [6.991, 2.578, 10.651], [9.852, 1.128, 5.744], [3.092, 0.864, 14.132], [0.378, 2.633, 12.214], [8.248, 0.815, 5.917], [3.086, 7.684, 7.931], [8.273, 8.459, 5.897], [10.147, 2.132, 8.02], [3.569, 5.411, 10.949], [4.426, 3.284, 9.157], [3.798, 1.894, 8.737], [9.314, 4.111, 14.187], [2.967, 5.467, 12.44], [7.518, 6.575, 11.791], [9.918, 0.752, 21.39], [5.995, 9.588, 22.091], [5.587, 7.853, 17.708], [4.721, 2.446, 23.288], [6.194, 5.909, 21.778], [5.782, 9.49, 19.966], [0.795, 10.104, 19.288], [2.93, 3.919, 19.642], [8.219, 7.76, 17.515], [10.355, 7.669, 20.962], [4.444, 2.485, 19.16], [3.614, 7.472, 23.034], [2.854, 0.502, 17.668], [1.826, 4.122, 21.595], [6.088, 2.376, 21.748], [8.548, 0.709, 22.926], [1.156, 6.118, 21.578], [2.325, 7.062, 14.565], [5.74, 0.317, 17.8], [4.346, 0.338, 19.25], [3.374, 4.125, 22.897], [4.175, 9.426, 23.483], [9.7, 3.508, 21.174], [8.248, 6.21, 20.741], [0.756, 2.32, 21.855], [0.84, 1.576, 18.489], [6.793, 7.857, 22.58], [7.643, 5.696, 23.275], [4.58, 4.029, 21.252], [7.108, 4.094, 21.371], [1.799, 3.409, 17.837], [9.508, 9.23, 22.888], [1.92, 8.067, 22.125], [7.995, 6.176, 16.264], [8.464, 10.261, 17.279], [2.001, 9.069, 17.877], [8.754, 4.204, 19.557], [8.769, 7.331, 22.449], [9.108, 9.501, 14.423], [9.917, 2.379, 23.408], [8.948, 5.387, 17.874], [2.243, 2.455, 23.46], [2.344, 5.88, 23.339], [1.898, 0.463, 21.92], [1.906, 2.174, 20.089], [7.056, 9.226, 18.416], [2.722, 5.998, 20.137], [2.45, 4.605, 15.035], [11.005, 9.559, 21.326], [4.648, 7.499, 21.376], [10.641, 1.372, 16.597], [5.403, 3.766, 17.784], [6.932, 10.266, 23.666], [4.781, 7.376, 15.921], [6.425, 4.907, 16.411], [9.676, 2.569, 18.78], [4.754, 2.788, 16.175], [4.301, 7.031, 19.269], [9.703, 8.975, 16.244], [10.627, 5.47, 19.711], [8.68, 4.022, 22.773], [6.732, 7.479, 15.219], [7.211, 0.648, 21.361], [3.952, 5.054, 18.186], [6.754, 1.027, 15.018], [7.442, 2.461, 23.256], [10.073, 5.755, 22.785], [4.598, 0.65, 21.412], [4.799, 5.737, 23.297], [9.364, 7.154, 19.213], [3.473, 0.845, 23.059], [8.367, 8.8, 19.852], [8.368, 1.99, 16.791], [9.646, 7.115, 15.43], [5.876, 5.963, 19.735], [6.002, 3.823, 14.254], [4.883, 0.615, 15.787], [8.091, 7.657, 13.5], [1.169, 5.691, 16.91], [7.191, 3.26, 18.561], [3.598, 3.886, 10.391], [1.806, 2.494, 15.511], [3.05, 7.352, 17.298], [1.158, 9.425, 16.004], [8.229, 5.341, 14.265], [2.29, 9.161, 14.13], [4.234, 9.072, 15.202], [3.362, 9.014, 19.363], [8.199, 0.69, 13.434], [10.126, 3.994, 12.773], [10.847, 7.818, 17.907], [1.886, 2.745, 12.848]]}, "run_times": ["melt and quench of 2 cells with the learned potential PET-MAD, 64 runs (164 atoms): 2,555 to 6,030 s each on 4 vCPUs (AMD EPYC, Intel Xeon).", "r²SCAN relaxation, 128 runs (164 atoms): 91 to 1,056 s each on 16 vCPUs (AMD EPYC, Intel Xeon).", "HSE06 single point, 4 runs (164 atoms): 394 to 1,043 s each on 16 vCPUs (AMD EPYC, Intel Xeon)."]}